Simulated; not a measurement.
{"formula": "Y3Zn4Ga4", "space_group": "Immm", "property": "electric field gradients and quadrupole couplings", "method": {"name": "r²SCAN", "program": "dft", "known_error": "In our tests on 74 crystals, 83 quadrupole couplings of various elements lay typically 10% from the measured ones, and within 25% four times in five, though small ones can be far off."}, "notes": ["The gradients are for atoms at rest. Vzz is the tensor's principal value of largest size. A coupling is the size of eQVzz/h, for the isotope's tabulated quadrupole moment Q (Stone, IAEA, INDC(NDS)-0833, 2021). A site's number counts its element's sites in the structure's order."], "caution": "Some of these results are doubtful; see the notes after them.", "values": {"sites": {"Y1": {"Vzz_1e21_V_per_m2": -0.56, "asymmetry": 0.09}, "Y2": {"Vzz_1e21_V_per_m2": 2.44, "asymmetry": 0.3}, "Zn1": {"Vzz_1e21_V_per_m2": -3.17, "asymmetry": 0.23, "isotope": "67Zn", "quadrupole_coupling_size_MHz": 9.36, "highest_NQR_line_MHz": 2.78}, "Zn2": {"Vzz_1e21_V_per_m2": 5.5, "asymmetry": 0.02, "isotope": "67Zn", "quadrupole_coupling_size_MHz": 16.2, "highest_NQR_line_MHz": 4.86}, "Ga1": {"Vzz_1e21_V_per_m2": 5.69, "asymmetry": 0.66, "Vzz_axis": "along a", "isotope": "69Ga", "quadrupole_coupling_size_MHz": 23.5, "highest_NQR_line_MHz": 12.6}, "Ga2": {"Vzz_1e21_V_per_m2": 0.64, "asymmetry": 0.46, "Vzz_axis": "along b", "isotope": "69Ga", "quadrupole_coupling_size_MHz": 2.64, "highest_NQR_line_MHz": 1.37}}}, "structure": {"cell": {"a": 3.96, "b": 4.217, "c": 25.457}, "sites": [["Y", "2a", 0, 0, 0], ["Y", "4j", 0.5, 0, 0.3521], ["Zn", "4i", 0, 0, 0.252], ["Zn", "4j", 0.5, 0, 0.0955], ["Ga", "4i", 0, 0, 0.4511], ["Ga", "4j", 0.5, 0, 0.1905]], "relaxed_in": "r²SCAN", "starting_structure": "a calculated one from the Alexandria database"}, "ground_state": {"method": "r²SCAN", "program": "dft", "energy_above_hull_meV_per_atom": 35, "magnetic_order": "none"}, "notes_on_the_results": {"notes": ["At Ga2, a coarser mesh of k-points changes the gradient by 21%.", "By Löwdin's projections, Ga1's p orbital along the axis of Vzz holds 0.91 electrons, and the two across it 0.97 each on average; Ga2's p orbital along the axis of Vzz holds 1.06 electrons, and the two across it 1.10 each on average. These counts move charge from anions to cations, so they compare only between sites with like neighbours, and to about 0.03 electron. In our tests an imbalance of under 0.2 electron followed the gradient poorly.", "At Y1, Y2, Zn1 and Zn2, a coarser mesh of k-points may change the gradient by up to a quarter, or by 0.04 × 10²¹ V/m² where it is small.", "The remaining notes are on the crystal's structure and ground state.", "The crystal lies 35 meV per atom above another structure of this formula, one built by analogy with a form of Dy₃Zn₄Ga₄, in space group Immm too but with its atoms arranged differently."]}, "run_times": {"this_property": ["r²SCAN single point with electric field gradients, 2 runs (11 atoms): 11 s (560 k-points) and 18 s (960 k-points) on 16 vCPUs (AMD EPYC).", "r²SCAN single point (11 atoms, 560 k-points): 9 s on 16 vCPUs (AMD EPYC).", "Together these used 10 vCPU-minutes."]}}